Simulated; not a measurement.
{"formula": "BaCdSb2", "space_group": "I4/mmm", "property": "Seebeck coefficient against doping and temperature", "of": {"carriers": "holes"}, "method": {"name": "Boltzmann equation at a constant relaxation time, on HSE06's bands with spin–orbit coupling, as our own script fitted them to its levels and r²SCAN's", "program": "The DFT code and BoltzTraP2 26.3.1", "known_error": "In our tests on five undoped semimetals at 300 K, it had the wrong sign in two, and missed the measured coefficients by 8 to 79 μV/K, while it gave another, Fe₂VAl, a false gap of about 1 eV. In later tests with the DFT code on ScAs and WSi₂, whose bands overlap by over 1 eV, it had the right signs, and missed their small coefficients by up to 7 μV/K. In our tests on 16 doped crystals with gaps under 1 eV in r²SCAN, it missed 66 measured coefficients by 20 μV/K in the median, and nine in ten by under 70."}, "notes": ["BoltzTraP2 interpolated the bands from 533 k-points that symmetry leaves distinct, and misses further points near the edges by about 21 meV.", "Each mass is that of one parabolic band with as many holes and the same conductivity or Seebeck coefficient. Those are of the holes alone, and count the undoped crystal's own among them.", "While one sign of carrier conducts, the coefficient depends on how the relaxation time changes with energy, and not on its length. The second set of values has scattering in proportion to the density of states, which in doped crystals missed measurements by more, nearly always falling short, and sometimes had the wrong sign. Among undoped semimetals it had the measured sign in CoSi, NbP, NbAs, TaAs and ScAs, but on r²SCAN's bands not in Fe₂VAl.", "Doping only moves the Fermi level in the static crystal's bands, which is crude at 10²¹ per cm³. Phonon drag and polarons are left out, and whether the crystal can be so doped or so heated isn't calculated.", "The remaining notes are on the crystal's structure and ground state.", "A real form can lie above another if it is made at high pressure or temperature. DFT can also misrank two forms, as r²SCAN puts rutile above anatase, and hcp Co above bcc."], "caution": "Some of these results are doubtful; see the notes after them.", "values": {"seebeck_coefficient_microvolt_per_K": null}, "structure": {"cell": {"a": 4.553, "c": 24.508}, "sites": [["Ba", "4e", 0, 0, 0.1122], ["Cd", "4d", 0, 0.5, 0.25], ["Sb", "4c", 0, 0.5, 0], ["Sb", "4e", 0, 0, 0.3251]], "relaxed_in": "r²SCAN+rVV10", "starting_structure": "a calculated one from the Materials Project"}, "ground_state": {"method": "r²SCAN+rVV10", "program": "dft", "energy_above_hull_meV_per_atom": 16, "magnetic_order": "none"}, "notes_on_the_results": {"notes": ["The interpolation misses further points near the edges by about 21 meV, which is more than our check allows. So the figures are only a guide, and aren't counted as this crystal's values.", "The bands are r²SCAN's, corrected by a fit to HSE06's own levels at 48 k-points. Near the edges the fit misses a point that is left out of it by about 11 meV, on average.", "The bands have an overlap of 0.08 eV, against an overlap of 0.08 eV in r²SCAN with spin–orbit coupling. A narrow gap or an overlap can change much with the method, and these results with it.", "Within 0.3 eV of their top, the valence bands have maxima at a point near k = (0.2, 0.2, 0) (4 valleys), at a point near k = (0.36, 0.08, 0.01) (8 valleys, 0.17 eV lower), at a point near k = (0.36, 0.08, 0.25) (16 valleys, 0.18 eV lower), at a point near k = (0.08, 0.04, 1) (one valley, 0.22 eV lower) and further off at other points. Here k is in the reciprocal axes of the conventional cell. Valleys with a barrier of under 15 meV between them count as one.", "If the real crystal has a gap, even HSE06 may leave it too narrow or closed, since the structure was relaxed without one, which can move the bonds that set it.", "The undoped crystal's own electrons and holes change the coefficient by 10 μV/K or more up to 10²⁰ per cm³ at 300 K, up to 10²⁰ at 600 K and up to 10²¹ at 900 K, and the second set's often at heavier doping and lower temperature too. Those values, of which some even have their sign reversed, hang on the overlap, and on giving electrons and holes the same relaxation time.", "The undoped values hang on the overlap, and the coefficient above all on the assumption that electrons and holes have the same relaxation time.", "The values without an axis are for grains of all orientations side by side. It can conduct under 5% as well along c as it does at best, so the coefficient there is of little use, and a few carriers of the other sign can set it.", "The highest power factor is sought among the dopings of 10¹⁷ to 10²¹ per cm³ that give the coefficient the carriers' own sign, and leave the Fermi level within 0.5 eV of the overlap. At 300, 600 and 900 K its coefficient is under 100 μV/K in size, so the carriers' own conduction of heat would leave a poor thermoelectric.", "The remaining notes are on the crystal's structure and ground state.", "The crystal lies 16 meV per atom above another structure of this formula, one from our own calculations in space group Imm2."]}, "run_times": {"this_property": ["r²SCAN single point, 3 runs (8 atoms): from 10 s (49 k-points) to 37 s (400 k-points) on 4 vCPUs (Intel Xeon), summing to 63 s.", "r²SCAN single point with band energies, 2 runs (8 atoms, 243 k-points): 11 s (bands at 87 k-points) and 16 s (bands at 292 k-points) on 16 vCPUs (Intel Xeon).", "r²SCAN single point with band energies, 2 runs (8 atoms, 243 k-points): 29 s (bands at 45 k-points) and 30 s (bands at 64 k-points) on 4 vCPUs (Intel Xeon).", "r²SCAN+SOC single point with band energies, 11 runs (8 atoms, 243 k-points): from 16 s (bands at 29 k-points) to 54 s (bands at 90 k-points) on 16 vCPUs (Intel Xeon), summing to 6.5 min.", "Gaussian-process model of a hybrid's correction to the bands, 4 runs: 1 to 2 s each on 4 vCPUs (AMD EPYC), summing to 6 s.", "HSE06+SOC single point with band energies, 3 runs (8 atoms, 25 k-points, light settings): from 97 s (bands at 12 k-points) to 2.5 min (bands at 18 k-points) on 16 vCPUs (Intel Xeon), summing to 6.0 min.", "BoltzTraP2, band interpolation and Boltzmann transport (8 atoms, 6 bands, 533 irreducible k-points): 9 s on 4 vCPUs (AMD EPYC).", "BoltzTraP2, band interpolation and search for valleys (8 atoms, 6 bands, 533 irreducible k-points): 9 s on 4 vCPUs (AMD EPYC).", "Together these used 3.6 vCPU-hours."]}}